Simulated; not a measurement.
{"film": "amorphous InGaZnO₄", "defect": "two H in an oxygen vacancy", "method": "Plane-wave PAW DFT in VASP 6.6.1, with the potentials In_d, Ga_d_GW, Zn, O and H, at 450 eV, in a periodic amorphous cell of about 72 metal atoms, made self-consistent at the one k-point (¼, ¼, ¼). Each run begins with a rough one in PBEsol, which in a charged cell gives a BRMIX warning, as it starts from neutral atoms. Every run is a single point at a structure that r²SCAN relaxed in our DFT code, in a cell that a learned potential had quenched. A defect's structure is a minimum from a search about one site. It needn't be the lowest there, nor its charge the stable one. The cell has one defect for about 100 O, and a uniform background cancels any charge. Its O are matched to the perfect film's by the least movement, which also names any vacant site, and a distance from the defect is from the nearest of that site and its H. r²SCAN and LAK are meta-GGAs, and HSE06 is a screened hybrid. A shift is a core electron's binding energy, as XPS sees it, less its element's mean in the perfect cell. An initial-state shift has no hole, and is that of the depth of r²SCAN's 1s level, for the metals too. A shift with the hole comes from the cost in total energy of taking an electron from one atom's O 1s, In 3d, Ga 2p or Zn 2p shell and out of the cell, while the valence electrons relax, without spin, and the atoms and the other core electrons are held. That cost less the 1s level's depth is set against its mean over eight O, or two atoms of that metal, drawn at random from the perfect cell, and the difference is added to the initial-state shift. A defect's cell is aligned with the perfect one on the levels of the half of the atoms that lie furthest from the defect. The atoms described are any hydroxyl's O, the nearest metal to any H on metal and, where electrons are trapped, the nearby metal or pair of metals whose spheres gain most s electrons in r²SCAN. Beside an H, those must also match the metals that hold the electrons in our DFT code. If that leaves no O or no metal, the most changed one is added, which is that within 4 Å whose 1s level the defect moves most, up or down. In, Ga and Zn count as bonded to O within 2.65, 2.35 and 2.5 Å, and to H within 2.45, 2.2 and 2.25, and H to O within 1.3.", "film's_making": "The film is modelled by 8 cubic, periodic and stoichiometric cells of 168 atoms, with no surface and no hydrogen of their own. A learned potential cooled each from a melt, at 10 K/ps from 1,900 to 700 K, at no pressure. r²SCAN relaxed the cells to zero pressure, though a cube keeps a shear stress of about 1 GPa, and aged them: it put a vacancy (neutral, and +2) or a proton at each O, or a hydride beside each metal atom, relaxed, undid that and relaxed again, and kept any form that was over 0.04 eV lower with no O–O or metal–metal bond. A wider search can still find lower ones. A sputtered or ALD film isn't made so, and its structure may differ.", "known_errors": "An initial-state shift can have the wrong sign beside a defect: in our first 450 or so defects, r²SCAN's hole added 0.4 to 1.0 eV at a hydroxyl, and took 0.3 to 1.0 eV from a metal with trapped electrons, 0.2 ± 0.1 from a hydride's metal and 0.1 ± 0.2 from an O beside a vacancy. Beside a charged defect that was alone, with no free carriers, the shifts would be roughly 0.2 eV higher for each positive charge and lower for each negative one, which can be 100% of them, and that isn't added. The few drawn atoms leave the zero of the shifts with a hole unsure by about 0.04 eV, or 8% of a shift of 0.5 eV. In five defects' cells, a cutoff of 600 eV or four k-points moved r²SCAN's shifts by at most 0.01 eV, or 2% of their mean size. Between gases, such shifts were within about 5% of those of PySCF with all electrons, though each metal had only two or three gases. No larger cell was tried, and no second code has repeated a film.", "lab_check": "Against hydroxyls' measured O 1s shifts in eight crystalline hydroxides and oxyhydroxides, r²SCAN's were 14% (0.16 eV) off on average, mostly too small, which passes our bar of 25%. LAK's and HSE06's were 12% off. In amorphous InGaZnO₄, ZnGa₂O₄ and ZnAl₂O₄, seven separations of O 1s from a metal's line, less the same in that metal's own oxide, were 92% (0.23 eV) off in r²SCAN, which misses that bar, though the sources themselves scatter by 0.1 to 0.3 eV. The shifts of metal–metal bonds in GaSe and InSe had the right sign and were 33% too small, but are too few for a test. No shift at a vacancy or a hydride was checked.", "series": "XPS shifts: pairs of H in oxygen vacancies in amorphous InGaZnO₄", "cell": {"name": "cell 4, site 162", "atoms_with_no_defect": "In24 Ga24 Zn24 O96", "side_Å": 12.96, "film's_density_g/cm³": 5.84}, "charge": "0", "hydrogen_is": "two H on metals", "metals_about_the_vacant_site_in_the_perfect_film": "InGaZn", "atoms_within_4_Å_of_the_defect_or_described_below,_by_their_numbers_in_this_cell,_xyz_in_Å": "the vacant site: -3.33 -1.74 0.22; H 167: 0.00 0.00 0.00; H 168: -3.59 -1.96 0.04; Ga 26: -4.72 -1.81 -1.07; In 12: -0.32 -1.42 1.02; In 19: 1.71 1.25 -0.50; Zn 56: -2.81 -3.93 0.53; O 78: -1.79 -2.81 1.71; Zn 57: -1.15 1.60 1.40; O 160: 0.13 2.43 0.23; In 6: -3.45 -0.37 2.29; O 128: -2.34 -3.67 -1.54; O 112: -4.35 -0.20 -1.87; O 159: -2.92 0.90 0.60; O 101: 0.01 -2.61 -0.72; O 74: -1.31 -0.10 2.40; O 148: -5.43 -3.36 1.53; Ga 27: -2.78 0.53 -1.24; O 95: -1.64 -0.50 -2.26; O 93: 2.50 -0.60 -1.22; O 79: -6.47 -1.76 -0.43; O 86: -5.00 -3.10 -2.37; O 152: 1.02 1.36 -2.49; O 94: 2.47 0.90 1.52; Ga 28: -1.23 -2.26 -2.03; O 157: -5.55 -0.37 1.96; O 129: 1.14 -1.73 2.53; O 98: -4.20 -5.23 -0.02; Ga 41: 6.33 -1.89 1.55; O 119: -3.69 -1.97 3.66; In 22: 1.80 -0.43 -3.24; Ga 46: -2.04 -3.09 3.52; Zn 50: 1.63 -3.42 -0.30; In 11: -4.11 -4.96 -2.27; Ga 29: -0.49 3.82 -0.79; Zn 63: 3.05 -0.82 2.35; O 114: -2.81 2.35 -1.48; Zn 58: 6.15 -3.35 -1.79; Zn 71: -0.23 -0.66 3.91", "about_this_form": ["The film doesn't go back once this defect is undone, so its changes include a lasting rearrangement."], "atoms": [{"line": "O 1s of atom 74", "is": "the most changed O within 4 Å", "neighbours_(and_how_many_O_each_metal_has)": "Zn at 1.94 Å (4 O), Zn at 1.97 Å (4 O), In at 2.16 Å (4 O), In at 2.16 Å (5 O)", "from_the_defect_Å": 2.74, "in_the_perfect_film": "Zn at 1.98 Å (4 O), Zn at 2.00 Å (4 O), In at 2.10 Å (5 O), In at 2.20 Å (6 O)", "moved_from_there_Å": 0.41, "initial-state_shift_in_r²SCAN_eV": 0.01, "of_which_the_change_from_the_perfect_film_eV": -0.49, "shift_with_the_hole_eV": {"r²SCAN": -0.11, "LAK": -0.15, "HSE06": -0.14}}, {"line": "In 3d of atom 12", "is": "the nearest metal to an H on metal", "neighbours": "O at 2.13, 2.13, 2.14 and 2.16 Å; H at 1.78 Å; nearest metal Zn at 2.99 Å", "from_the_defect_Å": 1.78, "in_the_perfect_film": "O at 2.01, 2.10, 2.16, 2.18 and 2.36 Å; nearest metal Ga at 2.97 Å", "moved_from_there_Å": 0.63, "initial-state_shift_in_r²SCAN_eV": 0.37, "of_which_the_change_from_the_perfect_film_eV": -0.36, "shift_with_the_hole_eV": {"r²SCAN": 0.21, "LAK": 0.24, "HSE06": 0.2}}, {"line": "Ga 2p of atom 26", "is": "the nearest metal to an H on metal", "neighbours": "O at 1.84, 1.85 and 1.87 Å; H at 1.59 Å; nearest metal Zn at 2.69 Å", "from_the_defect_Å": 1.59, "in_the_perfect_film": "O at 1.81, 1.85, 1.86 and 1.87 Å; nearest metal Zn at 2.71 Å", "moved_from_there_Å": 0.11, "initial-state_shift_in_r²SCAN_eV": 0.04, "of_which_the_change_from_the_perfect_film_eV": 0.21, "shift_with_the_hole_eV": {"r²SCAN": -0.08, "LAK": -0.11, "HSE06": -0.09}}], "other_atoms_within_4_Å": {"columns": "the atom (and its neighbours), its distance from the defect in Å, its initial-state shift in r²SCAN, and the change in that from the perfect film, in eV", "rows": ["In 19 (5 O and 1 H, was 5 O) 2.17 -0.34 -0.11", "Zn 56 (4 O and 1 H, was 5 O) 2.18 0.44 0.32", "O 78 (InGaZn, was InGaZn2) 2.40 0.31 -0.44", "Zn 57 (4 O) 2.41 0.15 0.14", "O 160 (InGaZn) 2.44 -0.18 -0.05", "In 6 (5 O, was 6 O) 2.49 0.41 0.37", "O 128 (InGa2Zn) 2.64 0.39 0.17", "O 112 (InGa2) 2.70 0.01 0.21", "O 159 (InGa2Zn) 2.70 0.27 0.32", "O 101 (InGaZn) 2.71 0.23 -0.06", "O 148 (InGa2, was InGa2Zn) 2.75 -0.53 -0.32", "Ga 27 (4 O) 2.75 0.26 0.18", "O 95 (Ga2Zn) 2.83 0.59 0.31", "O 93 (In3) 2.85 -0.47 0.06", "O 79 (InGa2Zn) 2.92 -0.19 -0.12", "O 86 (InGaZn) 3.01 -0.31 -0.03", "O 152 (In3) 3.02 -0.91 -0.03", "O 94 (InGaZn) 3.04 -0.18 -0.17", "Ga 28 (4 O) 3.12 0.27 0.18", "O 157 (In2Ga) 3.14 0.00 0.07", "O 129 (InGaZn2) 3.28 0.63 0.08", "O 98 (In2GaZn) 3.33 0.05 0.00", "Ga 41 (5 O) 3.39 -0.22 -0.14", "O 119 (In3Ga) 3.47 0.09 -0.10", "In 22 (5 O) 3.73 -0.15 0.04", "Ga 46 (4 O) 3.79 -0.05 -0.11", "Zn 50 (3 O, was 4 O) 3.80 0.56 0.47", "In 11 (6 O) 3.82 -0.11 -0.02", "Ga 29 (4 O) 3.93 -0.09 0.02", "Zn 63 (4 O) 3.94 0.04 -0.09", "O 114 (InGa2) 3.95 0.17 0.27", "Zn 58 (4 O) 3.95 -0.05 -0.05", "Zn 71 (4 O) 3.97 -0.21 -0.06"]}, "initial-state_shifts_in_r²SCAN_of_the_cell's_95_O": {"mean_change_from_the_perfect_film_of_the_19_within_4_Å_eV": -0.02, "greatest_eV": {"here": 1.11, "at_the_same_sites_in_the_perfect_film": 1.13}, "number_over_+0.8_eV": {"here": 2, "at_the_same_sites_in_the_perfect_film": 1}}, "mean_seconds_for_one_hole_on_16_vCPUs,_with_the_last_two_starting_from_r²SCAN's_orbitals": {"the start in PBEsol": 243, "r²SCAN": 404, "LAK": 462, "HSE06": 2256}, "run_times": ["r²SCAN ground state, with core levels and field gradients, in VASP, 2 runs (168 to 169 atoms): 588 to 1,881 s each on 16 vCPUs (Intel Xeon).", "single points with a core hole in r²SCAN, then LAK, then HSE06, in VASP, 3 runs (169 atoms): 2,361 to 4,238 s each on 16 vCPUs (AMD EPYC, Intel Xeon).", "LAK ground state, with core levels and field gradients, in VASP (169 atoms): 853 s on 16 vCPUs (Intel Xeon).", "HSE06 ground state, with core levels and field gradients, in VASP (169 atoms): 3,458 s on 16 vCPUs (AMD EPYC)."]}